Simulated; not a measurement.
{"formula": "Rh2MnSi", "space_group": "P4/mmm", "property": "electric field gradients and quadrupole couplings", "method": {"name": "r²SCAN", "program": "dft", "known_error": "In our tests on 74 crystals, none a known magnet or with a U, 83 quadrupole couplings lay typically 10% from the measured ones, but small ones can be far off, and in four salts with nearly degenerate d orbitals Fe's Mössbauer splittings were mostly 1.6 to 3 times too large."}, "notes": ["The gradients are for atoms at rest. Vzz is the tensor's principal value of largest size. A coupling is the size of eQVzz/h, for the isotope's tabulated quadrupole moment Q (Stone, IAEA, INDC(NDS)-0833, 2021).", "The gradients are those of the magnetic state, whose order, uneven filling of the orbitals or slight distortion can give a site a gradient or an asymmetry that the structure's symmetry forbids. Where it makes a site's atoms differ, the largest is given. An NQR line leaves out the hyperfine field of that order, which would split it.", "The remaining notes are on the crystal's structure and ground state.", "r²SCAN can give a metal moments that are too large, or that the real one lacks, and can choose the wrong order."], "caution": "Some of these results are doubtful; see the notes after them.", "structure": {"cell": {"a": 4.157, "c": 3.067}, "sites": [["Rh", "2e", 0, 0.5, 0.5], ["Mn", "1a", 0, 0, 0], ["Si", "1c", 0.5, 0.5, 0]], "relaxed_in": "r²SCAN", "starting_structure": "a calculated one from the Open Quantum Materials Database"}, "values": {"sites": {"Rh": {"Vzz_1e21_V_per_m2": -3.89, "asymmetry": 0.27}, "Mn": {"Vzz_1e21_V_per_m2": -2.93, "asymmetry": 0.0, "Vzz_axis": "along c", "isotope": "55Mn", "quadrupole_coupling_size_MHz": 23.4, "highest_NQR_line_MHz": 7.02}, "Si": {"Vzz_1e21_V_per_m2": 1.39, "asymmetry": 0.0}}}, "ground_state": {"method": "r²SCAN", "program": "dft", "energy_above_hull_meV_per_atom": 78, "magnetic_order": "ferromagnetic"}, "notes_on_the_results": {"notes": ["By Löwdin's projections, Mn's d orbitals hold 5.55 electrons, and dxy + dx²−y² − (dxz + dyz)/2 − dz² is −0.05, with z along the axis of Vzz. These counts move charge from anions to cations, so they compare only between sites with like neighbours, and to about 0.03 electron. A positive imbalance makes Vzz more positive, but uneven p orbitals, which aren't counted, often outweigh it.", "At Rh and Si, a coarser mesh of k-points may change the gradient by up to a quarter, or by 0.04 × 10²¹ V/m² where it is small.", "The remaining notes are on the crystal's structure and ground state.", "The crystal lies 78 meV per atom above another structure of this formula, one from the Materials Project in space group Fm-3m."]}, "run_times": {"this_property": ["r²SCAN single point with electric field gradients, 2 runs (4 atoms, spin-polarised): 57 s (7,056 k-points) and 2.0 min (18,050 k-points) on 16 vCPUs (Intel Xeon).", "r²SCAN single point (4 atoms, 3,840 k-points, spin-polarised): 71 s on 4 vCPUs (Intel Xeon).", "Together these used 52 vCPU-minutes."]}}